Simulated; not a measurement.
{"formula": "ZnAl", "space_group": "R-3m", "property": "Bader charges", "method": {"name": "r²SCAN, with Bader's analysis of the density", "program": "our DFT code", "known_error": "In our tests on over 100 crystals, our DFT code's and VASP's mean charges of an element differed by 0.01 e in the median, and by about 0.3 e at most, in perchlorates, where our DFT code's match a calculation with all the electrons."}, "notes": ["A Bader charge is not an oxidation state: in a salt it's usually smaller, and in an alloy it also counts how the atoms share the space.", "Our own script averages the atoms' charges, and gives any maximum of the density on a bond between two like atoms of a non-metal or metalloid to those atoms.", "Electrons between the atoms, as in an electride, count as an atom's unless the density has a maximum there."], "structure": {"cell": {"a": 2.821, "c": 13.287}, "sites": [["Zn", "3a", 0, 0, 0], ["Al", "3b", 0, 0, 0.5]], "relaxed_in": "r²SCAN", "starting_structure": "a calculated one from the Alexandria database"}, "values": {"mean_charges_e": {"Zn": -0.42, "Al": 0.42}, "mean_basin_volumes_Å3": {"Zn": 16.6, "Al": 14.0}}, "ground_state": {"method": "r²SCAN", "program": "our DFT code", "energy_above_hull_meV_per_atom": 30, "magnetic_order": "none"}, "notes_on_the_results": {"notes": ["The remaining notes are on the crystal's structure and ground state.", "Another structure of this formula, one from Alexandria in space group R-3m too but with its atoms arranged differently, lies 6 meV per atom below the crystal."]}, "run_times": {"this_property": ["Our DFT code, r²SCAN single point with Bader charges (2 atoms, 6,912 k-points): 8 s on 4 vCPUs (Intel Xeon)."]}}